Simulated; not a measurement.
{"formula": "CaIn2F8", "space_group": "C2/m", "property": "point defect", "of": {"defect": "Li on Ca's site"}, "method": {"name": "r²SCAN supercell at one k-point, searched from several starting structures in PBEsol, corrected for its size, and set against HSE06's band edges", "program": "VASP 6.6.1, with our DFT code for the band edges and the permittivity, and pydefect 0.10.1 for the correction", "known_error": "Twenty-four acceptors' levels were 0.26 eV from measured ones on average, and mostly too deep; formation energies were 0.5 eV off for Schottky and Frenkel pairs, nearly all in halides, and a like calculation of neutral oxygen vacancies was 0.8 eV off."}, "notes": ["Charges from +3 to −1 were calculated, in a supercell of 88 atoms whose images lie 11.5 Å apart. There, at one mean-value k-point, away from Γ, VASP relaxed 19 defect structures with PBEsol, and then, with r²SCAN, the best at each charge that the defect held. A relaxation stops, often at its first step in the second functional, once it is predicted to gain under 4 meV more in the first or 8 meV in the second, and that gain is counted. One that runs out of steps may have up to 50 meV left. The size correction (after Kumagai and Oba) uses a static permittivity of 5.0 to 10.6 by axis.", "Only the nearest neighbours are listed, so longer bonds may be left out.", "The remaining notes are on the crystal's structure and ground state.", "The gap of a halide in r²SCAN is typically 25 to 35% too narrow, by our tests."], "caution": "Some of these results are doubtful; see the notes after them.", "structure": {"cell": {"a": 8.886, "b": 6.689, "c": 5.512, "beta": 103.21}, "sites": [["Ca", "2a", 0, 0, 0], ["In", "4i", 0.3192, 0, 0.5561], ["F", "4i", 0.1883, 0, 0.811], ["F", "4i", 0.438, 0, 0.2683], ["F", "8j", 0.1433, 0.1921, 0.3206]], "relaxed_in": "r²SCAN", "starting_structure": "a calculated one from the Alexandria database"}, "values": {"stable_charges": null, "transition_levels": null, "formation_energy_with_fermi_level_at_valence_band_top_eV": null, "formation_energy_with_fermi_level_in_mid_gap_eV": null}, "ground_state": {"method": "r²SCAN", "program": "our DFT code", "energy_above_hull_meV_per_atom": 33, "magnetic_order": "none"}, "notes_on_the_results": {"notes": ["The band edges are HSE06's, by our DFT code, 6.9 eV apart. Aligned by the mean electrostatic potential, HSE06's valence-band top lies 1.09 eV below r²SCAN's, and its conduction-band bottom 0.37 eV above r²SCAN's, whose gap is 5.45 eV with the supercell's settings. Unless it is said below, a deep level stays put while those edges move, so its depth changes by that edge's shift.", "The defect's levels aren't settled, since at a charge of +1 a run didn't finish or didn't settle.", "The study goes on without counting those runs of the defect, so none of the numbers below is settled. The perfect crystal itself may gain by the distortion that one of the defect's states sets off. As the Fermi level rises through the gap, the defect's charge goes from 0 to −1. (0/−1) lies 3.11 eV above the valence-band top and 3.79 eV below the conduction-band bottom: its hole traps itself on a single F (one with 1 In and 1 Li neighbours). That comes from the closed shell's own orbital, counted from the band edge, which avoids the self-interaction that spreads such a carrier. This level moves with that edge, so HSE06's shift is no part of its depth.", "At a charge of −1, it has 6 F at 2.03 to 2.26 Å, where Ca had 6 F at 2.16 to 2.32 Å. At a charge of 0 the defect has the trapped hole. 96% of its orbital is on one F. The F's bond to In, of 2.02 Å, lengthens by 0.37 Å, and its bond to Li, of 2.04 Å, lengthens by 0.16 Å.", "Formation energy, not settled: 0.50 eV with the Fermi level in mid-gap (0.84 eV at the valence-band top and −2.95 eV at the conduction-band bottom), under the conditions of growth that favour the defect most, with chemical potentials, counted from the elements at 0 K, of −5.39 eV for Li and −10.55 eV for Ca, in equilibrium with F₂ gas at 1000 K and 1 bar, solid CaF₂ from the Materials Project, solid InF₃ from the Materials Project and solid LiInF₄ from the Materials Project. Where the energy is below zero, the defect would form until it had moved the Fermi level. These energies put the crystal 33 meV per atom above its competing phases of other formulas, so it is taken as level with them, which narrows the chemical potentials' range or fixes them.", "At a charge of 0 the defect can capture an electron from the conduction-band bottom, which frees 3.79 eV. Its luminescence isn't settled, since its levels aren't, so these numbers are only for information. The atoms then move, by 4.5 amu^½ Å in mass-weighted distance, and give 1.89 eV to phonons, so the emission peaks at 1.90 eV. Of that relaxation, 0.56 eV is the correction for the cell's size, mostly for the ions' polarisation beyond it. The motion and its forces are only those within the cell. By the forces that set off that motion, the phonons' mean energy is 38 meV, and so the Huang–Rhys factor is 50. That makes the band 0.63 eV wide at half its height in the cold, and 0.80 eV at 300 K. The two states' parabolas cross 0.48 eV up, which is the classical barrier to capture without light. Any error in HSE06's gap passes into these energies.", "At a charge of +1 at least one starting structure didn't settle, or rearranged the whole cell, and is left out."]}, "run_times": {"this_property": ["Our DFT code, r²SCAN single point (11 atoms, 60 k-points): 13 s on 4 vCPUs (Intel Xeon).", "Our DFT code, HSE06 single point (11 atoms, 36 k-points): 15 s on 16 vCPUs (AMD EPYC).", "Our DFT code, r²SCAN single point with band energies (11 atoms, 147 k-points, bands at 4 k-points): 11 s on 4 vCPUs (Intel Xeon).", "Our DFT code, r²SCAN DFPT Γ-point phonons, permittivity and Born charges with their ground state (11 atoms, 60 k-points, further k-points of its own for the field's response): 20 s on 16 vCPUs (AMD EPYC).", "pydefect, finite-size charge corrections, 25 runs: 2 to 5 s each on 4 vCPUs, summing to 68 s.", "Its runs, timed or not, include those on the perfect crystal, and any on an element, but not those behind its hull of competing phases."]}}